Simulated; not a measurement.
{"formula": "SrY2F8", "space_group": "C2/m", "property": "Seebeck coefficient against doping and temperature", "of": {"carriers": "holes"}, "method": {"name": "Boltzmann equation at a constant relaxation time, on r²SCAN's bands with spin–orbit coupling", "program": "The DFT code and BoltzTraP2 26.3.1", "known_error": "In our only tests with gaps over 1 eV in r²SCAN, on three oxides and TiCoSb, whose gaps reach 2.2 eV, it fell short of all 14 measured coefficients, typically by a third."}, "notes": ["BoltzTraP2 interpolated the bands from 131 k-points that symmetry leaves distinct, and misses further points near the edges by about 2 meV.", "Each mass is that of one parabolic band with as many holes and the same conductivity or Seebeck coefficient.", "The values without an axis are for grains of all orientations side by side. In so low a symmetry the axes are the conductivity's principal ones, which are found anew at each doping and temperature.", "While one sign of carrier conducts, the coefficient depends on how the relaxation time changes with energy, and not on its length. The second set of values has scattering in proportion to the density of states, which in doped crystals missed measurements by more, nearly always falling short, and sometimes had the wrong sign.", "Doping only moves the Fermi level in the static crystal's bands, which is crude at 10²¹ per cm³. Phonon drag and polarons are left out, and whether the crystal can be so doped or so heated isn't calculated.", "The remaining notes are on the crystal's structure and ground state.", "The gap of a halide in r²SCAN is typically 25 to 35% too narrow, by our tests."], "caution": "Some of these results are doubtful; see the notes after them.", "structure": {"cell": {"a": 6.891, "b": 10.237, "c": 4.203, "beta": 101.83}, "sites": [["Sr", "2a", 0, 0, 0], ["Y", "4h", 0, 0.3219, 0.5], ["F", "4g", 0, 0.2472, 0], ["F", "4i", 0.3794, 0, 0.2063], ["F", "8j", 0.1887, 0.1354, 0.5723]], "relaxed_in": "r²SCAN", "starting_structure": "a calculated one, made by putting other elements into a structure from the Materials Project or the Crystallography Open Database and relaxing it with the learned potential PET-OMat"}, "values": {"net_doping_per_cm3": [1e+18, 1e+19, 1e+20, 1e+21], "seebeck_coefficient_microvolt_per_K": {"300 K": [744, 546, 350, 167], "600 K": [816, 617, 419, 222], "900 K": [866, 668, 470, 274]}, "seebeck_coefficient_with_scattering_by_density_of_states_microvolt_per_K": {"300 K": [653, 455, 259, 79], "600 K": [758, 560, 362, 169], "900 K": [819, 620, 422, 228]}, "seebeck_coefficient_by_axis_microvolt_per_K": {"best conducting": {"300 K": [747, 548, 352, 169], "600 K": [806, 608, 409, 210], "900 K": [840, 642, 443, 244]}, "second": {"300 K": [738, 540, 345, 166], "600 K": [842, 644, 447, 254], "900 K": [915, 717, 519, 326]}, "third": {"300 K": [737, 539, 342, 158], "600 K": [821, 623, 425, 230], "900 K": [893, 696, 498, 305]}}, "conductivity_over_relaxation_time_1e18_per_ohm_m_s": {"300 K": [0.0039, 0.038, 0.38, 3.1], "600 K": [0.0019, 0.019, 0.19, 1.7], "900 K": [0.0014, 0.014, 0.14, 1.3]}, "conductivity_over_relaxation_time_by_axis_1e18_per_ohm_m_s": {"best conducting": {"300 K": [0.0077, 0.077, 0.76, 6.4], "600 K": [0.0038, 0.038, 0.38, 3.4], "900 K": [0.0025, 0.025, 0.25, 2.3]}, "second": {"300 K": [0.0022, 0.022, 0.22, 1.8], "600 K": [0.0012, 0.012, 0.12, 1.1], "900 K": [0.001, 0.01, 0.1, 0.99]}, "third": {"300 K": [0.0016, 0.016, 0.15, 1.2], "600 K": [0.00077, 0.0077, 0.076, 0.69], "900 K": [0.00059, 0.0059, 0.058, 0.56]}}, "fermi_level_below_the_valence_band_top_eV": {"300 K": [-0.16, -0.1, -0.04, 0.03], "600 K": [-0.4, -0.28, -0.16, -0.03], "900 K": [-0.65, -0.47, -0.29, -0.1]}, "conductivity_mass_in_electron_masses": {"300 K": [7.3, 7.3, 7.5, 9.0], "600 K": [15, 15, 15, 16], "900 K": [21, 21, 21, 22]}, "seebeck_mass_in_electron_masses": {"300 K": [6.9, 7.0, 7.0, 7.1], "600 K": [6.1, 6.1, 6.0, 5.8], "900 K": [6.0, 6.0, 6.0, 5.9]}, "highest_power_factor_over_relaxation_time_1e10_W_per_m_K2_s": {"300 K": 8.8, "600 K": 8.5, "900 K": 9.6}, "doping_at_that_power_factor_per_cm3": {"300 K": 9e+20, "600 K": 1e+21, "900 K": 1e+21}, "seebeck_coefficient_at_that_power_factor_microvolt_per_K": {"300 K": 178, "600 K": 222, "900 K": 274}, "gap_of_these_bands_eV": 7.9}, "ground_state": {"method": "r²SCAN", "program": "dft", "energy_above_hull_meV_per_atom": 22, "magnetic_order": "none"}, "notes_on_the_results": {"notes": ["The holes are so heavy that they may hop rather than move in bands, which the calculation assumes.", "The bands have a gap of 7.90 eV, against a gap of 7.90 eV without spin–orbit coupling.", "Within 0.3 eV of their top, the valence bands have maxima at the zone-boundary point k = (0, 1, 0.5) (one valley), at the zone-boundary point k = (0, 1, 0) (one valley, 0.06 eV lower), at the zone-boundary point k = (0, 1, 0) (one valley, 0.21 eV lower), at a point near k = (0.33, 0, 0.42) (2 valleys, 0.24 eV lower) and further off at other points. Here k is in the reciprocal axes of the conventional cell. Valleys with a barrier of under 15 meV between them count as one.", "The highest power factor is sought among the dopings of 10¹⁷ to 10²¹ per cm³ that give the coefficient the carriers' own sign, and leave the Fermi level within 0.5 eV of the gap. At 600 and 900 K it is still rising at one of those limits."]}, "run_times": {"this_property": ["r²SCAN+SOC single point with band energies, 2 runs (11 atoms, 80 k-points): 13 s (bands at 82 k-points) and 15 s (bands at 89 k-points) on 16 vCPUs (AMD EPYC).", "BoltzTraP2, band interpolation and Boltzmann transport (11 atoms, 14 bands, 131 irreducible k-points): 8 s on 4 vCPUs (AMD EPYC).", "BoltzTraP2, band interpolation and search for valleys (11 atoms, 14 bands, 131 irreducible k-points): 2 s on 4 vCPUs (AMD EPYC).", "Together these used 8.1 vCPU-minutes."]}}